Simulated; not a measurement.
{"property": "migration barrier of a dopant or an impurity", "host": "SrTiO3", "host_structure": "tetragonal", "guest": "W", "defect": "interstitial W", "charge": 6, "unpaired_electrons": 0, "choice_of_charge": "A rough first look in r²SCAN tried the charges +6, +5, +4, +3 and +2. This one was taken as the lowest of those over part of the gap. It needn't be the stable one at a given Fermi level.", "definition": "The highest point of the lowest path that was found on which the guest can travel without end in at least one direction, counted from the defect's lowest form (a form is a relaxed local minimum), at a fixed charge and spin. As for diffusion in equilibrium, the path needn't pass through that form, though a guest that starts there has to get out of it first. The guest may take a host atom's site while that atom stays beside it (within 3.3 Å for the lowest form, unless the path has a lower one, and about 4.7 Å on the way, or 0.3 Å more in the larger cell). It leaves out the energy to form the defect, and any trapping at others.", "method": "Plane-wave PAW DFT in our DFT code, on the host's r²SCAN lattice, with the supercell fixed and all atoms free. Forms were relaxed from many starts and joined by climbing-image elastic bands, in r²SCAN at 420 eV, in 80 sites with one mean-value k-point. The search then went on from its low forms and hops in 270 sites with one mean-value k-point. In all it took 202 relaxations and 214 bands in r²SCAN. r²SCAN's barrier is from single points on the deciding structures, at 520 eV with 2×2×2 k-points. HSE06's adds to each of those the change from r²SCAN to HSE06 in the 80-site cell, where both relaxed the forms and the bands. HSE06 had no search of its own. The barrier has no spin polarisation. Single points at 420 eV, with the searches' k-points, then tested the lowest form and the highest saddle against r²SCAN's triplet and, if that lay under 2.5 eV above, against a start with opposite spins. Warnings about magnetism can come from those. A charged cell has a uniform background, and no correction, which would nearly cancel in a barrier. There is no zero-point, thermal, spin–orbit or added dispersion term.", "known_errors": "Against measured barriers of interstitials, r²SCAN missed 13 in covalent semiconductors, mostly silicon, by 0.11 eV on average (at worst 0.75 too low); 5 of H, Li and He in TiO₂, SnO₂ and In₂O₃ by 0.42 eV on average (at worst 1.15 too low); and 10 loosely measured ones, most in nitrides, by 0.43 eV on average (at worst 1.15 too low). HSE06 did about as well. None was of a halogen or in HfO₂, ZrO₂ or Al₂O₃, and a measured barrier can include trapping or be along a harder direction. The search can miss a lower form or path. A second one, with other random starts and twice the effort, moved 3 of 97 barriers by over 0.1 eV. VASP, on the same structures, came within 0.02 eV of 18 r²SCAN barriers of closed-shell defects in hosts with a gap, on average, and 0.11 at worst.", "doubts": ["Some of these results are doubtful; see the notes after them."], "migration_barrier_eV": {"r2SCAN": 3.79, "HSE06": 3.62}, "r2SCAN_barrier_is_for_travel": "in all three dimensions, to within about 0.05 eV", "directions": {"about": "These are r²SCAN's as relaxed, and those by extent count from form A. Directions and planes are in the conventional cell, and stand for their equivalents, which together may span more dimensions than one path does. All but the lowest had a lighter search, and so are upper bounds.", "r2SCAN_barriers_by_extent_of_travel_eV": {"along [0 0 1]": 3.79, "in all three dimensions": 3.82}, "if_it_never_rests_on_a_host_site": {"r2SCAN_barrier_eV": 2.01, "from_a_form_whose_r2SCAN_energy_is_eV": 1.79, "which_is": "W between the sites. Nearest to the guest are 6 O at 1.79 to 1.96 Å."}}, "path": {"about": "Structures and energies here are r²SCAN's as relaxed, before the final single points, and energies count from form A. A letter stands for all of a form's copies by symmetry, and a hop may be taken either way. Up to five of the lowest forms are listed, with those on the path. Other atoms than those named may lie well off their sites.", "forms": {"A": {"r2SCAN_energy_eV": 0.0, "is": "W on a site of Ti, with a displaced Ti atom 3.3 Å from it. Nearest to the guest are 6 O at 1.84 to 2.00 Å."}, "B": {"r2SCAN_energy_eV": 0.0, "is": "W on a site of Ti, with a displaced Ti atom 3.3 Å from it. Nearest to the guest are 6 O at 1.84 to 1.99 Å."}, "C": {"r2SCAN_energy_eV": 0.04, "is": "W on a site of Ti, with a displaced Ti atom 3.3 Å from it. Nearest to the guest are 6 O at 1.84 to 2.00 Å."}, "D": {"r2SCAN_energy_eV": 0.04, "is": "W on a site of Ti, with a displaced Ti atom 3.3 Å from it. Nearest to the guest are 6 O at 1.84 to 2.00 Å."}, "E": {"r2SCAN_energy_eV": 0.05, "is": "W on a site of Ti, with a displaced Ti atom 3.3 Å from it. Nearest to the guest are 6 O at 1.85 to 2.00 Å."}, "F": {"r2SCAN_energy_eV": 1.79, "is": "W between the sites. Nearest to the guest are 6 O at 1.79 to 1.96 Å."}, "G": {"r2SCAN_energy_eV": 1.79, "is": "W between the sites. Nearest to the guest are 6 O at 1.79 to 1.96 Å."}, "H": {"r2SCAN_energy_eV": 1.82, "is": "W between the sites. Nearest to the guest are 6 O at 1.79 to 1.96 Å."}, "I": {"r2SCAN_energy_eV": 1.83, "is": "W between the sites. Nearest to the guest are 6 O at 1.79 to 1.96 Å."}, "J": {"r2SCAN_energy_eV": 1.84, "is": "W between the sites. Nearest to the guest are 6 O at 1.79 to 1.96 Å."}, "K": {"r2SCAN_energy_eV": 2.5, "is": "W 0.9 Å from a site of O, with a displaced O atom 1.7 Å from it. Nearest to the guest are 5 O at 1.74 to 1.88 Å."}, "L": {"r2SCAN_energy_eV": 2.5, "is": "W between the sites. Nearest to the guest are 5 O at 1.74 to 1.88 Å."}, "M": {"r2SCAN_energy_eV": 3.62, "is": "W between the sites. Nearest to the guest are 6 O at 1.85 to 2.01 Å."}}, "hops": [{"hop": 1, "between": ["F", "M"], "largest_moves": "O by 1.2 Å and W by 0.9 Å", "r2SCAN_energies_along_it_eV": [1.79, 1.84, 2.32, 2.82, 3.28, 3.8, 3.64, 3.62], "is_the_highest": true}, {"hop": 2, "between": ["G", "F"], "largest_moves": "O by 0.9 Å, O by 0.9 Å, O by 0.9 Å, O by 0.9 Å and W by 0.8 Å", "r2SCAN_energies_along_it_eV": [1.8, 1.99, 2.45, 2.19, 1.8]}, {"hop": 3, "between": ["G", "L"], "largest_moves": "O by 0.9 Å and W by 0.7 Å", "r2SCAN_energies_along_it_eV": [1.8, 1.92, 2.78, 2.57, 2.5]}, {"hop": 4, "between": ["I", "L"], "largest_moves": "O by 0.9 Å and W by 0.7 Å", "r2SCAN_energies_along_it_eV": [1.84, 1.95, 2.78, 2.55, 2.51]}, {"hop": 5, "between": ["I", "J"], "largest_moves": "O by 0.9 Å, O by 0.9 Å, O by 0.9 Å, O by 0.8 Å and W by 0.8 Å", "r2SCAN_energies_along_it_eV": [1.82, 1.96, 2.4, 2.53, 2.3, 1.93, 1.84]}, {"hop": 6, "between": ["H", "J"], "largest_moves": "O by 0.9 Å, O by 0.9 Å, O by 0.9 Å, O by 0.9 Å and W by 0.8 Å", "r2SCAN_energies_along_it_eV": [1.82, 2.18, 2.53, 2.01, 1.86]}, {"hop": 7, "between": ["H", "K"], "largest_moves": "O by 0.9 Å and W by 0.8 Å", "r2SCAN_energies_along_it_eV": [1.82, 1.98, 2.78, 2.58, 2.5]}, {"hop": 8, "between": ["F", "K"], "largest_moves": "O by 0.9 Å and W by 0.8 Å", "r2SCAN_energies_along_it_eV": [1.79, 1.94, 2.77, 2.56, 2.5]}], "a_sequence_of_hops_that_repeats": [1, 1, 2, 3, 4, 5, 6, 7, 8], "at_the_highest_saddle": "Nearest to the guest are 5 O at 1.83 to 2.00 Å.", "r2SCAN_top_of_the_lowest_path_found_that_passes_through_A_as_relaxed_eV": 4.23, "in_HSE06": "Its value is from another path than this one, which comes close in r²SCAN."}, "r2SCAN_as_relaxed_by_sites_in_the_supercell_eV": {"80": 3.99, "270": 3.79, "80, for the larger cell's form and saddle": 3.99}, "structures": {"about": "The cells are the host's r²SCAN ones. The atoms are those within 4.5 Å of the guest, in Å from it, as r²SCAN relaxed them. The saddle needn't lie beside the lowest form.", "space_group": "I4/mcm (140)", "conventional_cell_ang": [[5.518, 0.0, 0.0], [0.0, 5.518, 0.0], [0.0, 0.0, 7.827]], "supercell_ang": [[-16.554, 0.0, 0.0], [0.0, 16.554, 0.0], [8.277, -8.277, -11.741]], "lowest_form": ["W 0.00 0.00 0.00", "O -1.29 -1.31 0.12", "O -1.13 1.47 -0.11", "O 0.04 -0.16 -1.90", "O 0.04 0.27 1.91", "O 1.42 -1.35 0.34", "O 1.70 1.02 -0.25", "Ti 3.21 -0.38 -0.42", "Sr -0.06 -2.79 -2.04", "Sr -0.05 -2.80 2.04", "Sr -2.84 0.02 2.00", "Sr -2.86 0.01 -2.03", "Sr -0.08 2.88 2.01", "Sr -0.05 2.85 -2.09", "Sr 2.65 0.13 2.37", "Sr 2.56 0.19 -2.80", "O 2.88 -2.01 -1.56", "Ti 2.75 2.81 -0.06", "Ti -2.85 -2.82 -0.04", "Ti 2.69 -2.99 0.14", "Ti -0.08 0.05 4.03", "Ti -2.84 2.86 -0.04", "Ti -0.16 0.03 -4.10", "O 1.28 3.96 -0.06", "O 2.55 2.72 2.00", "O -1.39 -1.34 3.77", "O -2.69 -2.65 -1.92", "O -4.03 1.32 -0.04", "O -1.47 1.33 -3.78", "O -2.73 2.64 1.97", "O 4.09 1.26 0.32", "O -1.35 -4.09 0.03", "O 1.35 -1.39 3.86", "O 4.07 -1.33 0.75", "O -4.13 -1.39 0.03", "O 1.38 -4.16 -0.25", "O 2.84 2.72 -1.98", "O -2.81 -2.79 1.95", "O -2.76 2.86 -1.93", "O -1.45 4.20 0.10", "O -1.43 -1.37 -3.99", "O 1.20 1.52 -4.04", "O -1.41 1.39 4.03"], "highest_saddle": ["W 0.00 0.00 0.00", "O 0.84 1.20 -1.09", "O 1.17 0.55 1.31", "O -1.50 -0.94 0.58", "O 1.24 -1.38 -0.19", "O -1.45 1.37 -0.06", "O -0.72 -1.71 -1.66", "Ti 2.65 0.28 -0.39", "Sr -0.84 0.50 2.63", "Ti -0.56 -2.75 -0.07", "Sr -0.76 0.48 -2.78", "Ti -0.62 3.22 -0.20", "O -0.33 -2.75 1.86", "Ti -3.36 0.37 -0.12", "O 2.77 0.09 -2.15", "O -0.52 2.99 1.88", "O -3.13 0.29 -2.00", "O -0.76 3.14 -2.10", "Sr 2.26 -2.50 1.88", "O -3.33 0.52 1.94", "O 3.46 1.81 0.04", "O 3.80 -0.94 0.24", "O 0.82 -1.03 3.78", "Sr 2.26 -2.50 -2.21", "O 0.69 -4.02 -0.40", "O 0.85 -1.04 -4.01", "O -2.06 -3.71 -0.19", "Sr 2.18 3.16 1.90", "O 0.93 4.20 -0.15", "O 0.84 1.70 3.98", "Sr 2.23 3.15 -2.20", "O -1.99 -1.19 3.79", "O 0.92 1.74 -3.99"]}, "notes_on_the_results": {"doubts": ["In r²SCAN a form with the displaced host atom further from the guest, or the host further rearranged, lies up to 0.1 eV below the lowest compact form. It isn't the zero here, so the barrier may be too low by that much, or the defect may break up before it travels."]}, "warnings_in_any_run_including_those_set_aside": {"cutoff_below_recommended": "The cutoff of 420 eV is below the recommended 500 eV.", "changed_orbitals": "An atom's p, d or f electrons moved to other orbitals or atoms between two SCF runs.", "changed_spin": "The magnetic moment of an atom or the cell changed by 0.1 Bohr magnetons between two SCF runs.", "lost_moment": "An atom or the cell lost its initial magnetic moment.", "neb_electronic_states": "The barrier may be based on energies from two different electronic states.", "neb_end_point": "The first end point is at least 0.676 eV higher than another geometry on the same side of the energy maximum, so the barrier from this end point is underestimated."}, "run_times": ["a first look at one charge, with several r²SCAN relaxations side by side, in our DFT code (81 atoms): 512 s on 16 vCPUs (AMD EPYC).", "a stretch of the search, which is many r²SCAN relaxations and elastic bands, in our DFT code, 11 runs (81 to 271 atoms): 1,375 to 6,924 s each on 16 vCPUs (AMD EPYC).", "r²SCAN single point, in our DFT code, 2 runs (81 atoms): 23 to 24 s each on 16 vCPUs (AMD EPYC).", "r²SCAN single point, at the higher cutoff and on the finer mesh, in our DFT code, 6 runs (271 atoms): 364 to 384 s each on 16 vCPUs (AMD EPYC).", "relaxations in r²SCAN and then in HSE06, in our DFT code, 3 runs (81 atoms): 68 to 101 s each on 16 vCPUs (AMD EPYC).", "elastic bands in r²SCAN and then in HSE06, with their ends' relaxations, in our DFT code, 3 runs (81 atoms): 457 to 805 s each on 16 vCPUs (AMD EPYC).", "HSE06 single point, in our DFT code (81 atoms): 50 s on 16 vCPUs (AMD EPYC).", "r²SCAN single points that test a closed shell against spin-polarised states, in our DFT code (271 atoms): 695 s on 16 vCPUs (AMD EPYC).", "r²SCAN and HSE06 single points that test a closed shell against spin-polarised states, in our DFT code, 2 runs (81 atoms): 117 to 202 s each on 16 vCPUs (AMD EPYC)."]}